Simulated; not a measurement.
{"formula": "Tl2CuAsO4", "space_group": "P2_1/c", "property": "relaxed structure and formation energy", "method": {"name": "r²SCAN", "program": "our DFT code", "known_error": "On oxides and halides in our tests, it missed measured formation enthalpies by 0.07 eV per atom and volumes by 1% on average. Its competing phases and elements may have used any of our builds. Put on one zero, their energies agreed within 0.13 meV per atom in nine of ten, but about one magnetic run in fifty ended in another state."}, "notes": ["A learned potential took the relaxation's first steps, and DFT finished it. No distortion of lower symmetry was looked for, except any that an order of spins or orbitals brings, so the crystal may be unstable against one.", "The values with spin–orbit coupling rest on a further run, with no atom moved. All the others leave it out. In our tests on six compounds, our DFT code and VASP differed by 0.01 eV per atom on average in the coupling's effect on the formation energy.", "The hull is built from a list of measured and predicted phases of these elements, in the same method. Most of those were relaxed by a learned potential and then loosely by DFT, which in a few left the potential's cell as it was.", "In our tests the cohesive energies of 22 transition metals missed by 0.4 eV per atom on average, and a compound carries its elements' errors in proportion.", "Without spin–orbit coupling, which lowers free atoms of Tl, Pb, Bi and Po, the cohesive energy is too high.", "A label such as Tl1 counts that element's sites, in the structure's order.", "r²SCAN binds monovalent Cu in oxides too weakly against divalent Cu and the metal, by about 0.1 eV for each Cu atom in our test against measurement. So it makes Cu₂O unstable against CuO and Cu, though the real one is stable.", "r²SCAN puts Cu's and Ag's filled d levels too high, so such a compound's gap is typically 0.8 to 1.5 eV too narrow, and can close."], "values": {"formation_energy_eV_per_atom": -1.076, "energy_above_hull_meV_per_atom": 19, "cohesive_energy_eV_per_atom": 3.86, "band_gap_eV": 1.5, "gap_is_direct": false, "least_direct_gap_eV": 1.56, "density_g_per_cm3": 7.32, "volume_Å3_per_atom": 17.32, "magnetic_order": "none", "formation_energy_with_spin_orbit_eV_per_atom": -1.036, "band_gap_with_spin_orbit_eV": 1.41, "least_direct_gap_with_spin_orbit_eV": 1.47, "dimensions_of_bonding": 3, "is_polar": false, "nearest_neighbours_Å": {"As–O": 1.69, "Cu–O": 1.86, "Tl–O": 2.54}, "neighbours": {"Tl1": "3 O (2 at 2.56 and 1 at 2.80 Å) [TlO₃ trigonal pyramid; 2 more O at 3.28 to 3.34 Å]", "Tl2": "4 O at 2.54 to 2.92 Å and 1 Cu at 3.03 Å [TlO₄, all to one side, with angles of 69 to 154°; 1 more O at 3.34 Å]", "Cu": "3 O (1 at 1.86, 1 at 1.87 and 1 at 2.53 Å, the nearest two 178° apart), 1 Cu at 2.85 Å and 1 Tl at 3.03 Å [CuO₃, flat, with angles of 88, 94 and 178°; 1 more O at 3.02 Å]", "As": "4 O (2 at 1.69, 1 at 1.71 and 1 at 1.73 Å) [AsO₄ tetrahedron]", "O1": "1 As at 1.69 Å and 2 Tl at 2.56 Å", "O2": "1 As at 1.73 Å, 1 Cu at 1.87 Å (As–O–Cu 113°) and 2 Tl at 2.76 and 2.80 Å", "O3": "1 As at 1.71 Å, 1 Cu at 1.86 Å (As–O–Cu 113°) and 1 Tl at 2.92 Å", "O4": "1 As at 1.69 Å, 1 Cu at 2.53 Å and 2 Tl at 2.54 and 2.67 Å"}, "shortest_distances_of_other_pairs_Å": {"Tl–Tl": 3.7}, "lowest_mixture_of_other_formulas": [{"formula": "Tl3AsO4", "space_group": "P6_3", "share_of_atoms": 0.5, "formation_energy_eV_per_atom": -1.187, "structure_is_from": "the Materials Project"}, {"formula": "TlCuAsO4", "space_group": "C2/c", "share_of_atoms": 0.438, "formation_energy_eV_per_atom": -1.147, "structure_is_from": "the Materials Project"}, {"formula": "Cu", "share_of_atoms": 0.062}], "energy_above_that_mixture_meV_per_atom": 19}, "structure": {"cell": {"a": 8.648, "b": 5.358, "c": 12.097, "beta": 98.56}, "sites": [["Tl", "4e", 0.0084, 0.2585, 0.3858], ["Tl", "4e", 0.3088, 0.2275, 0.1438], ["Cu", "4e", 0.4895, 0.1953, 0.9194], ["As", "4e", 0.2862, 0.7585, 0.3708], ["O", "4e", 0.101, 0.6606, 0.8191], ["O", "4e", 0.3006, 0.0589, 0.8504], ["O", "4e", 0.3188, 0.6822, 0.0112], ["O", "4e", 0.4188, 0.5876, 0.8071]], "relaxed_in": "r²SCAN", "before_relaxation": {"source": "a calculated one from the Materials Project", "space_group": "P2_1/c", "cell": {"a": 8.828, "b": 5.489, "c": 12.381, "beta": 99.4}, "sites": [["Tl", "4e", 0.0102, 0.2485, 0.3842], ["Tl", "4e", 0.3128, 0.2222, 0.1468], ["Cu", "4e", 0.4868, 0.1956, 0.9233], ["As", "4e", 0.2856, 0.7496, 0.3705], ["O", "4e", 0.0992, 0.6699, 0.8196], ["O", "4e", 0.2977, 0.0687, 0.8536], ["O", "4e", 0.3218, 0.684, 0.0103], ["O", "4e", 0.4152, 0.6046, 0.8032]]}}, "notes_on_the_results": {"notes": ["Through its 3 O, Tl1 shares corners with 3 Tl (Tl–O–Tl 98 to 112°), 1 Cu and 3 As. Through its 4 O, Tl2 shares edges with 2 Cu, and corners with 3 Tl (Tl–O–Tl 98 to 129°) and 4 As. Through its 3 O, Cu shares edges with 2 Tl, and corners with 1 Tl and 3 As. Through its 4 O, As shares corners with 7 Tl and 3 Cu.", "The formation energy is relative to hcp Tl, fcc Cu, black As (not its usual form) and O₂ molecules.", "Another structure of this formula, one from the Materials Project in space group P2_1, lies 11 meV per atom above the crystal.", "The relaxed crystal is itself among the listed phases, one from the Materials Project, and the Materials Project or the COD lists a sample in its space group.", "No moments survive from a start with parallel spins.", "The band gap is indirect, from the zone-boundary point k = (0.5, 0, 0) to a point near k = (0.49, 0.36, −0.08). The least direct gap lies at a point near k = (0.5, 0.33, 0). Here k is in the reciprocal axes of the conventional cell."]}, "run_times": {"relaxation_and_ground_state": ["The learned potential PET-MAD, first guess at the structure, which DFT may not use (32 atoms): 16 s on 4 vCPUs (AMD EPYC).", "Our DFT code, r²SCAN single point (32 atoms, 18 k-points, spin-polarised): 12 s on 16 vCPUs (AMD EPYC).", "Our DFT code, r²SCAN single point (32 atoms, 12 k-points): 16 s on 4 vCPUs (AMD EPYC).", "Our DFT code, r²SCAN relaxation, 2 runs (32 atoms): 24 s (72 k-points, 2 steps) and 27 s (18 k-points, 9 steps) on 16 vCPUs (AMD EPYC).", "Our DFT code, r²SCAN single point with band energies, 3 runs (32 atoms, 18 k-points): from 14 s (bands at 56 k-points) to 21 s (bands at 35 k-points) on 16 vCPUs (AMD EPYC), summing to 50 s.", "Our DFT code, r²SCAN+SOC single point with band energies (32 atoms, 12 k-points, bands at 15 k-points): 30 s on 16 vCPUs (AMD EPYC).", "Together these used 40 vCPU-minutes."]}}